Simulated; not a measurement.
{"what": "One Ar atom of 25 eV hits α-quartz SiO₂(0001) with 9.7 geminal silanols per nm², after adding 5.6 HF per nm², along the normal, as an ion from a plasma would", "aimed_at": "point 1 of an evenly scattered sequence", "series": "Other records change one of the energy, the projectile, the angle, the aim and the surface.", "method": "Born–Oppenheimer dynamics on r²SCAN forces from plane-wave PAW DFT in VASP, at a cutoff of 400 eV, with the PAW files Si_GW, O_GW_new, H_GW, F_GW_new and Ar_GW, the Γ point, Gaussian smearing of 0.08 eV and no dipole correction. Our script moved the atoms by velocity Verlet, with a varying time step. The slab was relaxed in r²SCAN, to forces of 0.04 eV/Å, and starts at rest, with no thermal or zero-point motion. The Ar arrives as a neutral atom with 25 eV far from the surface, and stands for an ion that has been neutralised on its way in. The atoms at the slab's back are on weak springs, with friction and a mass of at least 16 daltons, so that they take up the shock as a deep solid would. Atoms over 4.8 Å to the side of the first contact have a weaker friction, which takes up what would have spread sideways, unless the projectile has touched them or they're off their sites. Spin-polarised states are tried as atoms come loose. They're also tried every 70 steps while a bond is broken. Up to 32 more trials come every four steps while a recoil of B, C, N, O, S, Se, Mo or W that has been torn from its bonds has no moment, or has come back with a high spin (when a lower one is tried), and up to 20 of them every ten steps while a bond is broken and there's no spin. A torn recoil counts as loose. If a trial's state is lower, and the atom or group that gains the moment is loose, that gets the difference back as motion, having been pulled back by too high a state. Otherwise the difference is lost. Whatever comes clear of the slab is taken out of the cell, and its energy is corrected for the rest of its way by calculating it and the slab apart. The run ends 60 fs after the last atom had 1 eV or was on its way out, or at a limit of time or steps. It goes on for up to 510 fs after the hardest collision while a halogen, or a projectile heavier than He, is driven in and most of the energy is potential, since it may then rebound. This one reached its limit at 286 fs, and was continued while something was on its way out, for up to half as long again. If a bond has changed, an atom other than H is over 2 Å from its place, or the slab has gained or lost an atom, it's then relaxed with its back held, which is a sudden quench.", "surface": "The slab was cut from the bulk crystal, with five planes of Si. Its lowest layers are held at the bulk's places, and their cut bonds are capped with OH. Its top was annealed with the learned potential PET-MAD-S 1.6, and r²SCAN+rVV10 then chose among several forms. The modified layer is the lowest of 10,152 structures that a search on learned potentials tried, of which r²SCAN+rVV10 in our DFT code relaxed and ranked the best. It needn't be the form that a plasma leaves. The cell is Si₃₅O₈₄F₈H₃₆, over 144 Å², and 12.6 Å thick. Here only 49 atoms count as its back, and the rest are free. Before the impact, as judged by distance, 8 of the cell's 8 F atoms are already bonded to the host (as 5 SiF and 1 SiF₃), and these molecules or ions lie loose on it: 6 H₂O and 1 H₃O.", "known_errors": "This is one trajectory, and no yield or mean. The first collision changes smoothly with the aim and the energy, but what leaves and what damage stays can change wholly with a shift of a few tenths of an Å, as a real surface's vibrations would bring. The surface is undamaged, where one under a plasma is soon disordered. The electrons stay in their ground state, so an ion's neutralisation energy and any heating of the electrons are left out. Along the part of its path that lies no more than 1 Å outside the slab, Lindhard and Scharff's formula puts the projectile's loss to them at 1.4 eV (6% of its energy), which is only a rough guide for so slow an atom, and ignores the slab's gap, which should lessen it. The usual cells' sizes and frictions were tested with the learned potential NEP89 and a ZBL repulsion, on 780 impacts of Ar at 25 to 75 eV on 13 surfaces, against cells of about 800 to 1,500 atoms, which for the amorphous ones were wider but no deeper. The projectile's fate was the same in 97%, and the energy that it kept differed by a mean 0.4% of the impact's. Where either cell lost an atom off its top, both lost as many in about 70%. The counts of broken bonds differed by 28% of their mean. This sort of impact hasn't been checked against measurements.", "doubts": ["Some of these results are doubtful; see the notes after them."], "depths": "Depths count down from the host's top, which is the highest atom of its own elements in the slab at rest, outside any loose molecule, and are negative above that. Bonds are judged by distance.", "first_atoms_near_the_line_of_flight_in_r²SCAN": [{"atom": "O", "depth_Å": 0.14, "off_the_line_by_Å": 0.03, "bonded_to": "1 Si and 1 H", "its_shortest_bond_Å": 0.99, "Bader_charge_e": -1.52}, {"atom": "H", "depth_Å": 0.17, "off_the_line_by_Å": 0.95, "bonded_to": "1 O", "its_shortest_bond_Å": 0.99, "Bader_charge_e": 0.74}, {"atom": "Si", "depth_Å": 1.28, "off_the_line_by_Å": 1.15, "bonded_to": "3 O and 1 F", "its_shortest_bond_Å": 1.6, "Bader_charge_e": 3.23}, {"atom": "O", "depth_Å": 2.58, "off_the_line_by_Å": 1.12, "bonded_to": "2 Si", "its_shortest_bond_Å": 1.62, "Bader_charge_e": -1.62}], "the_hardest_collision": {"about": "The step with the greatest force on the projectile, before anything had left. Its potential energy counts from the slab at rest and the projectile far away, and is a single point in each method on r²SCAN's structures.", "fs": 20.4, "depth_Å": -1.22, "nearest_atom": "O", "distance_Å": 1.62, "r²SCAN_force_eV_per_Å": 27.3, "the_projectile's_kinetic_energy_eV": 11.51, "potential_energy_eV": {"r²SCAN": 9.15, "r²SCAN+rVV10": 9.03, "PBEsol": 8.74, "RPBE": 9.53}, "the_methods'_spread": "0.79 eV, which is 3% of the impact's energy"}, "afterwards": {"about": "The slab was relaxed in r²SCAN to forces of 0.05 eV/Å, which can leave a few tenths of an eV of strain. The lasting energy is that of this slab, and of each atom or group that was taken out, relaxed and at rest, over the untouched slab's and the free projectile's. The other methods' are single points on r²SCAN's structures.", "lasting_energy_eV (negative is downhill)": {"r²SCAN": 4.86, "r²SCAN+rVV10": 4.87, "PBEsol": 4.22, "RPBE": 4.67}, "methods_on_its_sign": "they agree", "starting_places_with_no_like_atom_within_1_Å": "1 Si, 2 O and 4 H", "the_furthest_moves_of_over_1_Å": ["H from -0.19 0.93 -0.17 to -2.44 4.48 -5.04", "O from 0.01 -0.03 -0.14 to -1.27 1.50 -4.02", "O from -1.14 1.67 -4.20 to -2.85 4.08 -4.26", "Si from 0.84 -0.79 -1.28 to 1.53 -1.82 -2.30", "H from 4.44 -4.72 0.64 to 3.63 -3.73 1.45", "H from 1.01 -3.95 -0.12 to 0.09 -5.10 -0.06", "H from -2.27 -0.69 -0.18 to -3.21 -1.62 -0.11", "O from -3.17 3.25 -3.70 to -3.68 2.30 -3.14"]}, "starting_structure": {"about": "36 atoms at and beneath the first contact, relaxed in r²SCAN. All places are in Cartesian Å, with x and y from the aim, and z from the host's top. The line of flight crosses x = y = 0 at z = 5.03.", "cell": [[6.439, 11.153, 0.0], [-12.878, 0.0, 0.0], [0.0, 0.0, 26.6]], "r²SCAN_gap_on_these_k-points_eV": 6.23, "atoms": ["H -0.79 4.05 2.64", "H 0.93 3.69 2.63", "O -1.89 3.73 2.10", "O 2.04 2.88 1.93", "H 2.78 3.52 1.82", "H -1.61 3.27 1.27", "H 1.88 2.54 1.03", "H -4.61 -1.78 0.77", "F -0.12 4.78 0.04", "O 1.34 -4.86 0.00", "F 4.14 2.93 -0.04", "F -3.18 -3.46 -0.05", "F -0.72 2.59 -0.08", "H 1.01 -3.95 -0.12", "O 0.01 -0.03 -0.14", "H -0.19 0.93 -0.17", "H -2.27 -0.69 -0.18", "O -4.56 1.49 -0.19", "O -3.16 -0.71 -0.58", "F 1.29 -2.17 -0.59", "F 1.38 2.54 -0.91", "Si 0.21 3.67 -1.11", "Si 0.84 -0.79 -1.28", "Si -3.65 0.66 -1.29", "O 2.20 -0.09 -1.80", "O -2.41 1.49 -1.87", "O -1.38 -3.27 -1.91", "O -0.88 3.55 -2.35", "O 3.78 1.88 -2.39", "O -0.06 -1.12 -2.58", "Si 2.69 0.87 -3.02", "Si -1.89 2.50 -3.02", "Si -1.05 -2.27 -3.14", "O 1.43 1.63 -3.69", "O -2.38 -1.58 -3.72", "O -1.14 1.67 -4.20"]}, "notes_on_the_results": {"doubts": ["The total energy rose by up to 0.71 eV (3% of the impact's energy).", "The run reached its limit of steps at 286 fs, and was stopped at 382, so more might yet have happened."]}, "run_times": ["r²SCAN relaxation in VASP (163 atoms): 2,503 s on 32 vCPUs (AMD EPYC).", "single points of a free atom or molecule in VASP, in several spin states (r²SCAN) (1 atoms): 32 s on 16 vCPUs (AMD EPYC).", "a leg of a r²SCAN trajectory in VASP, 12 runs (164 atoms): 1,059 to 7,792 s each on 32 vCPUs (AMD EPYC, Intel Xeon).", "single points in VASP (r²SCAN, r²SCAN+rVV10, PBEsol, RPBE), 3 runs (163 to 164 atoms): 298 to 357 s each on 32 vCPUs (AMD EPYC, Intel Xeon).", "single points of a free atom or molecule in VASP, in several spin states (r²SCAN, r²SCAN+rVV10, PBEsol, RPBE) (1 atoms): 54 s on 16 vCPUs (AMD EPYC).", "r²SCAN relaxation in VASP, after an impact (163 atoms): 2,895 s on 32 vCPUs (AMD EPYC).", "r²SCAN single point in VASP, with Bader's charges by critic2 (163 atoms): 292 s on 32 vCPUs (Intel Xeon)."]}